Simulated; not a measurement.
{"formula": "Au6Zn8Ga", "space_group": "R-3", "property": "optical response and colour of a metal", "method": {"name": "r²SCAN", "program": "dft", "known_error": "In our tests on 21 metals, its reflectance near 633 nm missed the measured one by 4 percentage points in the median, but by 19 to 28 in copper, TiN and AuAl₂, and in an earlier test by 38 in VN."}, "notes": ["The spectrum is that of independent particles, without local fields or spin–orbit coupling. The free electrons' damping isn't calculated, but taken as 0.1 eV. The transitions between bands are smeared by 0.1 eV, and their lifetimes, which would smooth peaks and dips, are left out.", "A reflectance is a flat surface's at normal incidence, and the colour is that of its mirror reflection in daylight. They and ε are means over polarisations. The film is free-standing and has that mean ε, and the sunlight is AM1.5G. The sphere is far smaller than the wavelength, and a value for a range is a mean over photon energy.", "r²SCAN puts the filled d bands of Au too high, so any transitions from them begin too low, in a true metal by some tenths of an eV.", "The lowest plasmon is taken as the first energy at which ε₁ rises through zero with an ε₂ under 2, or under 5 if that zero is sharp. The strongest peak of energy loss can lie far higher. Over 8 eV ε₁ often grazes zero, so the plasmon can be many eV wide, and another zero could have counted. Its energy hasn't been tested against measurement."], "structure": {"cell": {"a": 7.453, "c": 16.138}, "sites": [["Au", "18f", -0.0001, 0.3338, 0.722], ["Zn", "6c", 0, 0, 0.3321], ["Zn", "18f", 0.0007, 0.3384, 0.88], ["Ga", "3a", 0, 0, 0]], "relaxed_in": "r²SCAN", "starting_structure": "a calculated one from the Alexandria database"}, "values": {"unscreened_plasma_energy_of_free_electrons_eV": 6.24, "least_unscreened_plasma_energy_over_polarisations_eV": 5.55, "polarisation_of_plasmon_and_onset": "across c", "lowest_plasmon_eV": 10.98, "interband_onset_eV": null, "reflectance_percent": {"450 nm": 62, "550 nm": 63, "633 nm": 66, "650 nm": 66}, "permittivity_at_633_nm": {"ε1": -10, "ε2": 24}, "interband_ε2": {"0.5 eV": 54, "0.75 eV": 31, "1 eV": 22, "1.25 eV": 16, "1.5 eV": 14, "2 eV": 22, "3 eV": 13, "5 eV": 4.2}, "plasmonic_quality_−ε1/ε2_at_633_nm": 0.43, "colour_CIELAB": {"L*": 84, "a*": 2, "b*": 1, "C*": 3}, "sunlight_absorbed_by_an_opaque_piece_percent": 30, "daylight_through_a_10_nm_film_percent": 23, "width_of_hyperbolic_range_eV": 0.0, "absorption_of_a_small_sphere_in_water_um2_per_um3": {"400 to 700 nm": 15, "700 to 1350 nm": 5.0}, "mean_interband_ε2_from_800_to_2500_nm": 25}, "ground_state": {"method": "r²SCAN", "program": "dft", "energy_above_hull_meV_per_atom": 7, "magnetic_order": "none"}, "notes_on_the_results": {"notes": ["The free electrons' plasma energy is 6.24 eV (6.6 across c and 5.5 along c). The plasmon is given for light polarised across c, where the crystal conducts best. That polarisation's ε₁ first rises through zero at 7.83 eV, but with an ε₂ of 2.4 that is too damped to count as a plasmon. With such a loss a zero counts only if its width is under a fifth of its energy, and this one's width is more than that energy. The lowest zero that is sharp, or has little loss, is the plasmon at 10.98 eV.", "Up to 8 eV, the mean ε₂ of the transitions between bands has a local peak of 26 at 1.8 eV. For light polarised across c, the ε₂ of the transitions between bands is already over 1 at 0.3 eV, the lowest energy that is looked at, so no onset is given. A clear window, in which it stays under 1 just above the plasmon, is looked for only where the plasmon lies under 5 eV.", "At 633 nm, depending on the polarisation, it reflects 68% across c and 62% along c, a contrast of 6 points.", "The absorption of a small sphere of it in water has no strong, clear peak between 0.5 and 5 eV, but rises to 128 μm² per μm³ by 5 eV. The sphere's plasmon needs ε₁ near −3.5 and a small ε₂.", "From 1.45 eV to 1.87 eV, ε₁ is negative for one polarisation and positive for another, and that is the widest of several such stretches. But to count as hyperbolic it has to be larger in size than ε₂ in both, and no such range is 0.05 eV wide. Within that stretch it comes nearest at 1.60 eV, where ε is −10 + 17i across c and 9.3 + 18i along c."]}, "run_times": {"this_property": ["r²SCAN single point with independent-particle optics (15 atoms, 324 k-points, 190 bands, k·p interpolation between the k-points): 59 s on 16 vCPUs (AMD EPYC)."]}}